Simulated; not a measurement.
{"series": "Knocking H, kicked with any ligands of its own, off Si(110), with one H on each top Si atom, along the normal, after a modification (added HCl)", "what_changes": "the coverage, and with it the site", "about": "These values are gathered from the members' own records, and the series may have further members that aren't given here. A pair of members is compared in the methods that have both. The methods disagree on it if two put it in opposite orders, each by more than any stated margin, and it's otherwise too close to tell if one is within that margin. Signs are counted likewise. A percentage is null where the mean size is within the margin. Agreement between methods doesn't show that they're right.", "quantities": [{"quantity": "the least kick that takes it off, in eV", "methods_and_checks": ["Molecular dynamics in r²SCAN in VASP, on few k-points, with each threshold found to within 3%. Where surfaces are compared, each has one site, chosen for its few bonds to the host, and beside a foreign atom if any is. It needn't be the easiest site. A group's atoms all get the same velocity, and the threshold for a recoil of just one of them could be quite different. A sample was searched again in other functionals. Three thresholds in r²SCAN were checked against electron-beam damage. A threshold's largest part is the energy to free an atom, which was checked by 24 elements' cohesive energies, without zero-point or spin–orbit terms. In r²SCAN those are a mean of 0.36 eV (6%) off, and the differences between elements 0.51 eV (25%), of which 94% have the right sign. The three thresholds meet the marks that were set beforehand, but those differences miss theirs, of 20%, so a comparison between elemental solids is rough."], "members": [{"member": "none: H from atom 72, with 1 bond to Si", "r²SCAN": 3.69}, {"member": "1 in the cell, or 0.8 per nm²: H from atom 85, with 1 bond to Si", "r²SCAN": 3.77}, {"member": "2 in the cell, or 1.6 per nm²: H from atom 87, with 1 bond to Si", "r²SCAN": 3.98}, {"member": "3 in the cell, or 2.4 per nm²: H from atom 88, with 1 bond to Si", "r²SCAN": 3.93}, {"member": "4 in the cell, or 3.2 per nm²: H from atom 68, with 1 bond to Si", "r²SCAN": 4.06}, {"member": "6 in the cell, or 4.8 per nm²: H from atom 89, with 1 bond to Si", "r²SCAN": 4.19}]}, {"quantity": "the frozen removal energy, in eV", "methods_and_checks": ["In VASP, on few k-points. The energy to take the kicked atoms far away with every atom frozen, theirs and the slab's, as single points on the r²SCAN structure. The slab and the free atoms are each neutral, and each the lowest that a few starting spins led to. The other methods start from r²SCAN's electronic states, and only rVV10 has long-range dispersion. Nothing relaxes, so it's more than a desorption energy. It can't be measured."], "members": [{"member": "none: H from atom 72, with 1 bond to Si", "r²SCAN": 3.49, "r²SCAN+rVV10": 3.5, "PBEsol": 3.49, "RPBE": 3.33, "HSE06": 3.48}, {"member": "1 in the cell, or 0.8 per nm²: H from atom 85, with 1 bond to Si", "r²SCAN": 3.64, "r²SCAN+rVV10": 3.65, "PBEsol": 3.65, "RPBE": 3.48, "HSE06": 3.63}, {"member": "2 in the cell, or 1.6 per nm²: H from atom 87, with 1 bond to Si", "r²SCAN": 3.69, "r²SCAN+rVV10": 3.71, "PBEsol": 3.67, "RPBE": 3.48, "HSE06": 3.67}, {"member": "3 in the cell, or 2.4 per nm²: H from atom 88, with 1 bond to Si", "r²SCAN": 3.73, "r²SCAN+rVV10": 3.73, "PBEsol": 3.72, "RPBE": 3.56, "HSE06": 3.71}, {"member": "4 in the cell, or 3.2 per nm²: H from atom 68, with 1 bond to Si", "r²SCAN": 3.73, "r²SCAN+rVV10": 3.74, "PBEsol": 3.73, "RPBE": 3.55, "HSE06": 3.71}, {"member": "6 in the cell, or 4.8 per nm²: H from atom 89, with 1 bond to Si", "r²SCAN": 3.8, "r²SCAN+rVV10": 3.81, "PBEsol": 3.8, "RPBE": 3.64, "HSE06": 3.78}], "agreement": {"margin": 0.1, "all methods": {"on_each_member's_sign": {"agree": 6, "disagree": 0}, "on_each_pair's_order": {"agree": 6, "disagree": 0, "too_close_to_tell": 9}}, "r²SCAN+rVV10 against r²SCAN": {"on_each_member's_sign": {"agree": 6, "disagree": 0}, "on_each_pair's_order": {"agree": 6, "disagree": 0, "too_close_to_tell": 9}, "mean_difference": 0.01, "mean_absolute_difference_as_percent_of_the_mean_size": 0.3, "mean_absolute_difference_in_changes_between_members_as_percent_of_their_mean_size": 5.4}, "PBEsol against r²SCAN": {"on_each_member's_sign": {"agree": 6, "disagree": 0}, "on_each_pair's_order": {"agree": 7, "disagree": 0, "too_close_to_tell": 8}, "mean_difference": -0.00333, "mean_absolute_difference_as_percent_of_the_mean_size": 0.2, "mean_absolute_difference_in_changes_between_members_as_percent_of_their_mean_size": 9.7}, "RPBE against r²SCAN": {"on_each_member's_sign": {"agree": 6, "disagree": 0}, "on_each_pair's_order": {"agree": 7, "disagree": 0, "too_close_to_tell": 8}, "mean_difference": -0.173, "mean_absolute_difference_as_percent_of_the_mean_size": 4.7, "mean_absolute_difference_in_changes_between_members_as_percent_of_their_mean_size": 17.2}, "HSE06 against r²SCAN": {"on_each_member's_sign": {"agree": 6, "disagree": 0}, "on_each_pair's_order": {"agree": 7, "disagree": 0, "too_close_to_tell": 8}, "mean_difference": -0.0167, "mean_absolute_difference_as_percent_of_the_mean_size": 0.5, "mean_absolute_difference_in_changes_between_members_as_percent_of_their_mean_size": 4.3}}}]}